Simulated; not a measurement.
{"property": "hyperfine couplings of a paramagnetic defect, as ESR and ENDOR would see them", "host": "germanium", "formula": "Ge", "defect": "In on a site of Ge next to a vacancy of Ge", "symbol": "In_Ge–v_Ge", "charge": -2, "spin_S": "1/2", "method": "Every coupling is calculated by DFT, and not measured, in the plane-wave PAW program VASP 6.6.1 (a patched build), with the tensors as in Szász, Hornos, Marsman and Gali (Phys. Rev. B 88, 075202). Each is under its method's name: the screened hybrid HSE06; DD-PBE0, an unscreened hybrid with a share of 1/ε∞ = 0.065 of exact exchange (with ε∞ from HSE06 in our DFT code); the meta-GGA r²SCAN; or the GGA PBEsol. With less exact exchange a trapped carrier tends to spread further. The cell has 216 sites, on the measured lattice (at 298 K, doi:10.1107/S0021889875010965), with one mean-value k-point, a cutoff of 280 eV and the PAW files Ge_GW and In. The starting structure and the spin came from an earlier search over sites, shapes and spins, in r²SCAN and HSE06 in our DFT code. HSE06 relaxed it at that spin, aiming at forces under 0.05 eV/Å. Each method was then made self-consistent at that one structure and spin, from HSE06's orbitals. To show the one k-point's error, which is probably smaller in the hybrids, PBEsol was also run on a 2×2×2 Monkhorst–Pack mesh. It leaves out the frozen core's polarisation at Ge and In. No quadrupole coupling is given for In and Ge, as the field gradient there depends too much on the PAW file or on spin–orbit coupling. The calculation is scalar-relativistic, with no spin–orbit coupling, and so has no g shift and no orbital term. It has no vibrations either. Nuclear spins, moments and abundances are from EasySpin's table, after Stone (IAEA INDC(NDS)-0658 and 0650).", "lab_check": "For nuclei other than transition-metal guests' own, the method passed its check against 73 measured couplings of 45 centres: HSE06's median error in a coupling's size was 7%, with 65 within 30%. DD-PBE0's was 7%, r²SCAN's 10% and PBEsol's 19%. HSE06's median error in 16 measured quadrupole couplings' sizes was 8%, and 58 of 71 centres had the point group of their source's model. Signs weren't checked, and many of the measured values were read from abstracts or from others' tables. Another 8 measured centres have no finished calculation.", "known_error": "In tests in HSE06 on a few centres, the largest coupling of the atom with the most spin changed by up to 7% in a cell twice as large (5 centres, in SiC, AlN, Si₃N₄ and HfO₂), by up to 3% with a higher cutoff and finer grids (9 centres), and by under 1% when relaxed further (10). In the first two of those tests, weaker couplings changed by up to 11% and 6%. All of those were at the Γ point. For five more centres in smaller cells of InGaZnO₄, In₂O₃ and ZnO, three of them at a mean-value point, the higher cutoff and finer grids changed none by over 4%. In narrower gaps the spin reaches further, and the errors are larger: for Se⁺ in Si, in PBEsol, 512 sites on a mesh changed the nearest Si's coupling by about 20%, and a weaker one by over a factor of two. Each PAW file was tested on a few small radicals or free ions, against all-electron X2C in PySCF in the same functional, with the coupling's operator by our own code. Each isotope below has VASP's error in a for the worst test with s-like spin, and for the worst with pure p or d spin, whose a comes from polarisation alone, where there was such a test. Those errors are percentages of the all-electron HSE06 value, and a positive one lies on the side away from zero. With p or d spin, much of r²SCAN's and PBEsol's difference from HSE06 in a is this error in the core's treatment, so b and the atoms' spins compare the functionals more fairly. The field gradients weren't tested in that way. Quadrupole couplings of B, Zn, Ga, Ge and In may be somewhat off. Searching 61 defects again, with three times the random moves, found a lower state at 7 of their 183 stable charges (4%).", "definitions": "Couplings are for H = S·A·I, with the state's whole spin S, and include the sign of the isotope's magnetic moment. The isotropic part a is the contact term. The axial part b is half of the dipolar principal value of largest size, so an axial tensor has a + 2b along its axis and a − b across it. At g = 2, 28.0 MHz splits a line by 1 mT. Vzz is the electric field gradient's principal value of largest size, and η is |Vxx − Vyy|/|Vzz|. In the methods other than HSE06, b and Vzz are from the principal values whose axes lie nearest to HSE06's. An atom's spin is the net spin, in electrons, of all the space that is nearer to it than to any other atom, so a vacancy's is shared among its neighbours. The parts by angular momentum are those within its PAW sphere, which misses much of a diffuse orbital and can take in some of a neighbour's. Places are in Å from the defect's middle. They and the axes are in the Cartesian frame of the primitive cell below. A small v is a vacancy.", "notes": ["In HSE06 22% of the net spin lies on the half of the cell's atoms that are furthest from the defect and from its main spins, so its couplings probably depend on the cell's size.", "In PBEsol the largest coupling of the atom with the most spin differs between the one k-point and the mesh by 27% of the larger, so the other methods' values may be rough too."], "structure_in_HSE06": {"in_words": "One In lies between the sites, with 6 Ge at 2.83 to 2.86 Å. A 4-fold site of Ge is empty, 1.22 Å from the In. A 4-fold site of Ge is empty, 1.23 Å from the In. The two empty sites are 2.45 Å apart.", "atoms_as_element_x_y_z_spin": ["In 0.00 0.00 0.00 0.00", "Ge -1.94 -1.94 0.68 0.00", "Ge 1.94 1.94 -0.67 0.00", "Ge 1.95 -0.72 1.96 0.10", "Ge -0.72 1.95 1.96 0.10", "Ge 0.72 -1.95 -1.96 0.10", "Ge -1.95 0.72 -1.96 0.10"]}, "spin_on_all_atoms_by_element": {"HSE06": {"Ge": 1.0, "In": 0.0}, "DD-PBE0": {"Ge": 0.99, "In": 0.01}, "r²SCAN": {"Ge": 1.0, "In": 0.0}, "PBEsol": {"Ge": 0.99, "In": 0.01}, "PBEsol on the mesh": {"Ge": 0.99, "In": 0.01}}, "isotopes": {"¹¹⁵In": {"I": "9/2", "γ/2π_MHz/T": 9.386, "Q_barn": 0.77, "natural_abundance_percent": 95.71, "tests_on_radicals": {"with s-like spin": {"all_electron_a_in_HSE06_MHz": 3007, "VASP's_error_percent": {"HSE06": -1, "r²SCAN": 1, "PBEsol": 4}}, "with pure p spin": {"all_electron_a_in_HSE06_MHz": -489, "VASP's_error_percent": {"HSE06": 8, "r²SCAN": 53, "PBEsol": 2}}, "VASP's_error_in_b_in_HSE06_percent": 2}}, "⁷³Ge": {"I": "9/2", "γ/2π_MHz/T": -1.49, "Q_barn": -0.19, "natural_abundance_percent": 7.73, "tests_on_radicals": {"with s-like spin": {"all_electron_a_in_HSE06_MHz": -209, "VASP's_error_percent": {"HSE06": 1, "r²SCAN": -2, "PBEsol": 1}}, "with pure p spin": {"all_electron_a_in_HSE06_MHz": -60.2, "VASP's_error_percent": {"HSE06": -3, "r²SCAN": -14, "PBEsol": 0}}, "VASP's_error_in_b_in_HSE06_percent": 1}}}, "about_the_shells": "No symmetry was imposed on the runs. The approximate point group has those of the crystal's operations that keep the nearby atoms within 0.07 Å (0.2 Å in a flexible network, if its bonds match), and the main spins and their couplings within 15%, in HSE06 or on a mesh if one was run. Spins and tensors are averaged over it, since the supercell and its k-point often have less symmetry than the defect. Where they split like nuclei by more than that, the group found is too low. A shell is the nuclei of one element that lie about as far from the defect's middle and whose principal values match within about 5% of the largest, by symmetry or by chance. Its values are their mean, and its place, neighbours and axis are those of one of them. Only the defect's own atoms, those with the most spin and the most strongly coupled are given, and none that lies nearly as close to the defect's image in the next cell. The values are for one frozen structure, whose spin can be gathered on fewer atoms than ESR finds. A real centre that hops or tunnels between like distortions shows their average, and one on another of the host's sites may differ.", "approximate_point_group": "C2h", "shells": [{"nucleus": "¹¹⁵In", "count": 1, "role": "the defect's own", "place_Å": "0.00 0.00 0.00", "from_the_nearest_atom_with_the_most_spin_Å": 2.85, "neighbours": "6 Ge at 2.83 to 2.86 Å", "spin_on_each_atom": {"HSE06": -0.003, "DD-PBE0": 0.006, "r²SCAN": -0.002, "PBEsol": 0.011, "PBEsol on the mesh": 0.01}, "spin_in_its_sphere_in_HSE06": {"s": -0.011, "p": -0.017, "d": 0.031}, "isotropic_a_MHz": {"HSE06": -270, "DD-PBE0": -143, "r²SCAN": -210, "PBEsol": -83.8, "PBEsol on the mesh": -74.7}, "axial_b_MHz": {"HSE06": 2.46, "DD-PBE0": -0.72, "r²SCAN": 1.84, "PBEsol": -1.52, "PBEsol on the mesh": 0.55}, "principal_values_in_HSE06_MHz": [-274, -270, -265]}, {"nucleus": "⁷³Ge", "count": 4, "role": "the one with the most spin in HSE06", "place_Å": "1.95 -0.72 1.96", "neighbours": "3 Ge at 2.45 to 2.50 Å and 1 In at 2.86 Å", "spin_on_each_atom": {"HSE06": 0.104, "DD-PBE0": 0.083, "r²SCAN": 0.092, "PBEsol": 0.072, "PBEsol on the mesh": 0.054}, "spin_in_its_sphere_in_HSE06": {"s": 0.017, "p": 0.051}, "isotropic_a_MHz": {"HSE06": -57.3, "DD-PBE0": -44.5, "r²SCAN": -50.0, "PBEsol": -39.8, "PBEsol on the mesh": -29.0}, "axial_b_MHz": {"HSE06": -5.36, "DD-PBE0": -4.18, "r²SCAN": -4.77, "PBEsol": -3.54, "PBEsol on the mesh": -2.52}, "principal_values_in_HSE06_MHz": [-68.0, -52.1, -51.7], "axis_of_b_in_HSE06": "0.64 -0.59 0.49"}, {"nucleus": "⁷³Ge", "count": 2, "caution": "Some of these results are doubtful; see the notes after them.", "place_Å": "1.94 1.94 -0.67", "from_the_nearest_atom_with_the_most_spin_Å": 3.74, "neighbours": "3 Ge at 2.46 to 2.49 Å and 1 In at 2.83 Å", "spin_on_each_atom": {"HSE06": -0.002, "DD-PBE0": 0.001, "r²SCAN": -0.001, "PBEsol": 0.002, "PBEsol on the mesh": 0.035}, "spin_in_its_sphere_in_HSE06": {"s": -0.002}, "isotropic_a_MHz": {"HSE06": 9.46, "DD-PBE0": 4.56, "r²SCAN": 6.39, "PBEsol": 2.84, "PBEsol on the mesh": -19.8}, "axial_b_MHz": {"HSE06": 0.16, "DD-PBE0": 0.1, "r²SCAN": 0.16, "PBEsol": 0.08, "PBEsol on the mesh": -1.5}, "principal_values_in_HSE06_MHz": [9.77, 9.34, 9.27], "axis_of_b_in_HSE06": "-0.36 -0.36 0.86", "notes_on_the_results": {"caution": ["Between the one k-point and the mesh, PBEsol differs by over a third in this shell's largest hyperfine coupling, so every method is rough there."]}}, {"nucleus": "⁷³Ge", "count": 4, "place_Å": "-4.96 3.54 -2.12", "from_the_nearest_atom_with_the_most_spin_Å": 4.13, "neighbours": "4 Ge at 2.44 to 2.45 Å", "spin_on_each_atom": {"HSE06": 0.02, "DD-PBE0": 0.019, "r²SCAN": 0.019, "PBEsol": 0.018, "PBEsol on the mesh": 0.013}, "spin_in_its_sphere_in_HSE06": {"s": 0.001, "p": 0.012, "d": 0.001}, "isotropic_a_MHz": {"HSE06": -2.92, "DD-PBE0": -2.41, "r²SCAN": -3.45, "PBEsol": -2.54, "PBEsol on the mesh": -1.74}, "axial_b_MHz": {"HSE06": -1.33, "DD-PBE0": -1.25, "r²SCAN": -1.32, "PBEsol": -1.17, "PBEsol on the mesh": -0.76}, "principal_values_in_HSE06_MHz": [-5.58, -1.62, -1.54], "axis_of_b_in_HSE06": "0.66 -0.62 0.41"}, {"nucleus": "⁷³Ge", "count": 4, "place_Å": "-2.12 3.55 -4.96", "from_the_nearest_atom_with_the_most_spin_Å": 4.13, "neighbours": "4 Ge at 2.44 to 2.45 Å", "spin_on_each_atom": {"HSE06": 0.015, "DD-PBE0": 0.014, "r²SCAN": 0.015, "PBEsol": 0.014, "PBEsol on the mesh": 0.011}, "spin_in_its_sphere_in_HSE06": {"s": 0.001, "p": 0.009}, "isotropic_a_MHz": {"HSE06": -3.08, "DD-PBE0": -2.64, "r²SCAN": -3.37, "PBEsol": -2.68, "PBEsol on the mesh": -1.79}, "axial_b_MHz": {"HSE06": -0.94, "DD-PBE0": -0.9, "r²SCAN": -0.96, "PBEsol": -0.85, "PBEsol on the mesh": -0.68}, "principal_values_in_HSE06_MHz": [-4.97, -2.16, -2.12], "axis_of_b_in_HSE06": "0.68 -0.57 0.46"}, {"nucleus": "⁷³Ge", "count": 4, "caution": "Some of these results are doubtful; see the notes after them.", "place_Å": "-3.53 2.14 -0.72", "from_the_nearest_atom_with_the_most_spin_Å": 2.46, "neighbours": "4 Ge at 2.44 to 2.46 Å", "spin_on_each_atom": {"HSE06": 0.022, "DD-PBE0": 0.021, "r²SCAN": 0.021, "PBEsol": 0.021, "PBEsol on the mesh": 0.013}, "spin_in_its_sphere_in_HSE06": {"s": 0.001, "p": 0.012, "d": 0.001}, "isotropic_a_MHz": {"HSE06": -1.47, "DD-PBE0": -1.99, "r²SCAN": -2.66, "PBEsol": -2.58, "PBEsol on the mesh": -1.44}, "axial_b_MHz": {"HSE06": -1.44, "DD-PBE0": -1.33, "r²SCAN": -1.39, "PBEsol": -1.25, "PBEsol on the mesh": -0.73}, "principal_values_in_HSE06_MHz": [-4.35, -0.15, 0.09], "axis_of_b_in_HSE06": "0.71 -0.62 -0.32", "notes_on_the_results": {"caution": ["Between the one k-point and the mesh, PBEsol differs by over a third in this shell's largest hyperfine coupling, so every method is rough there."]}}, {"nucleus": "⁷³Ge", "count": 4, "place_Å": "-4.90 0.71 -4.90", "from_the_nearest_atom_with_the_most_spin_Å": 4.16, "neighbours": "4 Ge at 2.45 to 2.48 Å", "spin_on_each_atom": {"HSE06": 0.011, "DD-PBE0": 0.01, "r²SCAN": 0.011, "PBEsol": 0.01, "PBEsol on the mesh": 0.007}, "spin_in_its_sphere_in_HSE06": {"s": 0.001, "p": 0.007}, "isotropic_a_MHz": {"HSE06": -2.13, "DD-PBE0": -1.7, "r²SCAN": -2.45, "PBEsol": -1.69, "PBEsol on the mesh": -1.35}, "axial_b_MHz": {"HSE06": -0.74, "DD-PBE0": -0.68, "r²SCAN": -0.75, "PBEsol": -0.64, "PBEsol on the mesh": -0.4}, "principal_values_in_HSE06_MHz": [-3.61, -1.41, -1.36], "axis_of_b_in_HSE06": "0.71 -0.47 0.53"}, {"nucleus": "⁷³Ge", "count": 2, "place_Å": "-3.44 -3.44 -0.64", "from_the_nearest_atom_with_the_most_spin_Å": 4.61, "neighbours": "4 Ge at 2.45 to 2.49 Å", "spin_on_each_atom": {"HSE06": -0.003, "DD-PBE0": -0.001, "r²SCAN": -0.001, "PBEsol": 0.0, "PBEsol on the mesh": 0.004}, "spin_in_its_sphere_in_HSE06": {"s": -0.001, "p": -0.001}, "isotropic_a_MHz": {"HSE06": 2.34, "DD-PBE0": 1.22, "r²SCAN": 1.79, "PBEsol": 0.76, "PBEsol on the mesh": -0.54}, "axial_b_MHz": {"HSE06": 0.18, "DD-PBE0": 0.12, "r²SCAN": 0.17, "PBEsol": 0.1, "PBEsol on the mesh": 0.14}, "principal_values_in_HSE06_MHz": [2.7, 2.24, 2.1], "axis_of_b_in_HSE06": "0.45 0.45 0.77"}], "agreement_between_methods": {"about": "Each is against HSE06. The overlap is 1 − Σ|s − s′|/Σ(|s| + |s′|) over all atoms, and is 1 where their spins are the same. The counts and the mean are over the shells above that have a principal value of 5 MHz or more in HSE06, and the mean is of the changes' sizes, in the principal value whose axis lies nearest to that of HSE06's largest.", "DD-PBE0": {"overlap_of_the_atoms'_spins": 0.9, "shells_with_the_same_sign_of_a": "4 of 4", "same_strongest_shell": true, "mean_change_in_the_largest_principal_value_percent": 33}, "r²SCAN": {"overlap_of_the_atoms'_spins": 0.93, "shells_with_the_same_sign_of_a": "4 of 4", "same_strongest_shell": true, "mean_change_in_the_largest_principal_value_percent": 19}, "PBEsol": {"overlap_of_the_atoms'_spins": 0.84, "shells_with_the_same_sign_of_a": "4 of 4", "same_strongest_shell": true, "mean_change_in_the_largest_principal_value_percent": 46}}, "host_crystal": {"space_group": "Fd-3m", "primitive_cell_Å": ["0.0000 2.8289 -2.8289", "-2.8285 -2.8288 0.0000", "0.0000 2.8289 2.8289"], "supercell_matrix": [[3, 6, 3], [3, 0, 3], [3, 0, -3]], "nearest_image_Å": 17}, "run_times": ["a rough start in PBEsol or PBEsol+U, an HSE06 relaxation, and the couplings in HSE06 and then in the three other methods, and in PBEsol on a mesh, in VASP (215 atoms): 6,592 s on 32 vCPUs (Intel Xeon)."]}